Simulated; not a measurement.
{"title": "Selective deposition: binding and first reactions of MoO₂Cl₂ [dichlorodioxomolybdenum] on bare tetragonal W₂N(001), of the β-Mo₂N type", "notation": "A star marks what is bound to the surface.", "series": [{"series": "Selective deposition: MoO₂Cl₂ [dichlorodioxomolybdenum] on each surface", "what_changes": "the surface"}, {"series": "Selective deposition: each precursor on bare tetragonal W₂N(001), of the β-Mo₂N type", "what_changes": "the precursor"}], "method": {"slab": "The slab was cut from the bulk crystal, with 4 atomic layers. The lowest 2 are held at the bulk's places. The best arrangements from annealing with the learned potential PET-MAD-S were at most 0.01 eV lower in DFT. For this record DFT relaxed all but the 48 held atoms of the slab's 96 (W₆₄N₃₂), in a periodic cell of 12.10 by 12.10 Å at 90° (1.46 nm²) that is 25 Å high.", "dft": "Plane-wave PAW DFT, with a cutoff of 540 eV (around which the plane waves fade out), a 3×3 mesh of k-points centred on Γ, Gaussian smearing of 0.2 eV and a dipole correction. Each gas is one molecule in a box, at the same cutoff. Structures were converged on r²SCAN+rVV10's own forces, to 0.03 eV/Å unless a doubt says otherwise, by our optimiser, in which a learned potential only chooses the next point. Each energy is then a single point with a search for lower electronic states, magnetic ones included. The values in optB88-vdW, rev-vdW-DF2 and RPBE are such single points on r²SCAN+rVV10's structures, and not those methods' own minima or saddles. RPBE has no dispersion term, so can put a state that dispersion binds, as it does a large adsorbed molecule, far too high.", "search_for_poses": "Poses of the whole molecule were proposed by the learned potential PET-MAD-S 1.6.0 and another learned potential, from 208 starts and by brief heating. DFT relaxed 6 of the lowest. The bound state is the lowest that stayed whole, of those and of the reactions' own starts, and a lower one may exist.", "search_for_reactions": "The sorts of reaction were chosen by rule, from the molecule's groups and the face's sites. Each was searched with the potential PET-MAD (PET-MAD-S 1.6, learned from r²SCAN without spin), with D3(BJ) added, from many docked starts at a few sites of each kind and from the lowest poses, by climbing from half-made bonds and by driving them. DFT followed the likeliest paths of the likeliest sorts, going by their tops and by how firmly their products are held. A product is its own path's, and a lower one may lie at another site. A saddle has a negative curvature in DFT, and was followed down on both sides. No barrier was searched for between the gas, the bound state and a path's own start. A lower path, or another reaction altogether, may exist.", "warnings": "The optimiser's points go through the program's interface for dynamics, which can warn of a trajectory's energy whenever the search jumps to an unrelated structure. A real change of electronic state at a given structure shows against its single point, and is then listed as a doubt.", "states": "All of these are r²SCAN+rVV10's, unless a key names another method. An atom's number is its place in the cell, and a bonded neighbour is any atom within about 1.3 times the sum of the covalent radii, which at a saddle can be a mere contact. Energies count from the surface before the step, with any arriving gas far away. An imaginary wavenumber is from DFT's curvature along a direction that the optimiser's model gave, so its size is a lower limit. Atoms' moments are Hirshfeld's. Where a molecule has no bound empty level, its LUMO is a state of its box. A d band's centre is taken from 10 eV below the Fermi level to 5 eV above. The dipole is the whole cell's, and is positive where its positive end is on top. Lists of vibrations hold the other atoms still, and so can give a smaller imaginary one. Positions are those of the molecule and the atoms that hold it, with the vacuum along +z."}, "known_errors": ["This method's transition states missed our check against measurements: r²SCAN+rVV10 put 18 of 19, mostly of small molecules on silicon and metals, lower against the gas than experiments do, and was off by 0.38 eV on average (76% of their mean size, or 3.7 decades in a rate at 250 °C), and rev-vdW-DF2 by 0.30 eV (59%). A second check judged r²SCAN+rVV10's mean errors by pass marks that we fixed beforehand. Its measurements are mostly of small molecules, and its desorptions mostly of weakly bound ones, near 200 K. The 55 free-energy barriers to desorption from metals were 22% off, mostly too high, which passes, but is no better than guessing one value for all (rev-vdW-DF2 was 30% off, mostly too low, and misses). Without Au and Ag r²SCAN+rVV10's error is 32%, which would miss. The 31 on bare oxides and graphite were 18% off, which passes (rev-vdW-DF2 was 29% off, and misses). The 20 prefactors of desorption were 1.5 decades off, mostly too high, which only just passes, but is no better than guessing one value for all. The 16 free-energy barriers to a first reaction on metals were 26% off, mostly too low, which misses (rev-vdW-DF2 was 26% off, mostly too low, and misses). The 14 free-energy barriers to a layer's decomposition on metals were 51% off, mostly too high, which misses, and is no better than guessing one value for all (rev-vdW-DF2 was 50% off, and misses). The worst was four times too high, in a perfect layer that left its fragments no free site, and 3 more layers gave no value. The 10 chances that a precursor reacts at a collision were 4.2 decades off, too high in 8, which misses, and is no better than guessing one value for all (rev-vdW-DF2 was 4.0 decades off, too high in 8, and misses). About half of those references are our estimates from the dose that saturates a face, whereas the calculation is for its best site. The 12 chances that H₂ or CH₄ reacts at a collision with a metal were 1.6 decades off, too high in 12, which passes (rev-vdW-DF2 was 1.0 decades off, too high in 10, and passes). The 43 full layers' densities were 27% off, which misses. On metals the outcome was right for 42 of 43 molecules that react on heating, and 18 of 27 that leave whole, which misses. Another 5 of its slowest cases hadn't ended. No rate was checked for a precursor of Mo, Ru or Hf, on a native oxide, or for any precursor on a layer.", "In r²SCAN+rVV10, 39 bound states moved by 0.02 eV on average (1% of the binding), and by 0.2 eV at most. The tops of 34 fastest reactions moved by 0.11 eV (11% of the barrier): four were lower by 0.1 to 0.5 eV, and three were higher, the worst by 0.8 and 1.2 eV. Once a slower reaction's top fell by 0.5 eV, which made it the fastest. Both searches share their potentials and their rules for sites, so they can miss the same path.", "Outside the rates, energies are electronic ones, extrapolated to no smearing, with no zero-point, thermal or entropy terms and no spin–orbit coupling. They hold for this slab and coverage, and the slab's size wasn't varied for this case.", "The face is one ideal slab, without steps, defects or impurities other than any that its description names, and it carries one such molecule in each cell.", "These are calculated steps on ideal slabs, and no forecast of whether or where a film grows, even where the methods agree. A rule that we built on such steps called 22 of 50 published cases of selective deposition rightly (44%), where always saying “no selectivity” gets 25.", "The W₂N(001) slab isn't in its lowest form. The values here count from the slab as it was prepared, unless they say otherwise."], "doubts": ["This ordered crystal is a model of the cubic phase, whose N atoms are disordered."], "binding": {"value": {"quantity": "adsorption energy, which is negative where it binds. With its sign turned it's the barrier to desorption, if none lies in the way of adsorption", "eV": {"r²SCAN+rVV10": -6.95, "optB88-vdW": -6.03, "rev-vdW-DF2": -6.04, "RPBE": -4.2}, "agreement": "The slab's 3 methods with dispersion agree on the sign, and span 0.92 eV, or 13% of r²SCAN+rVV10's value. RPBE, without dispersion, has the same sign as r²SCAN+rVV10."}, "relaxed_poses_above_the_lowest_in_r²SCAN+rVV10_eV": "0.00, 0.00, 0.60, 0.61, 0.62, 0.79. These are the relaxations' own energies, before any search for a lower magnetic state.", "held_by": "2 bonds between its O and the face's W and 2 bonds between its Cl and the face's W", "shortest_distances_Å": {"its O to the face's W": 1.94, "its Cl to the face's W": 2.45}, "its_most_stretched_bond": "Mo–Cl, by 12%", "states": {"the surface alone": {"bonded_neighbours_Å": {"W90": "N61 2.01, N85 2.15, N86 2.16"}, "bader_charges_e": {"W90": 1.0}, "moments_muB": {"cell": 0.0, "W90": -0.01}, "work_function_eV": 3.89, "d_band_centres_from_the_fermi_level_eV": {"W90": -0.7}, "cell's_moment_by_method_muB": {"r²SCAN+rVV10": 0.0, "rev-vdW-DF2": 0.0, "optB88-vdW": 0.0, "RPBE": 0.0}, "dipole_e_Å": 0.44}, "the free molecule": {"bonded_neighbours_Å": {"Mo97": "O99 1.68, O98 1.68, Cl101 2.25, Cl100 2.25", "O98": "Mo97 1.68"}, "bader_charges_e": {"Mo97": 2.46, "O98": -0.75}, "homo_lumo_gap_eV": {"r²SCAN+rVV10": 4.18}}, "the bound molecule": {"bonded_neighbours_Å": {"W90": "O98 1.94, N86 2.08, N61 2.14, N85 2.34", "Mo97": "O99 1.85, O98 1.87, Cl101 2.51, Cl100 2.52", "O98": "Mo97 1.87, W90 1.94"}, "bader_charges_e": {"W90": 1.36, "Mo97": 1.47, "O98": -1.02, "sum over the atoms from the gas": -1.81}, "moments_muB": {"cell": 0.18, "W90": 0.0, "Mo97": 0.01, "O98": 0.0}, "work_function_eV": 4.19, "dipole_e_Å": 0.19}}, "vibrations": {"method": "r²SCAN+rVV10, harmonic, with imaginary wavenumbers written as negative", "moving_atoms": "Cl2MoO2", "zero_point_energy_less_the_reactants_eV": 0.04, "wavenumbers_per_cm": [698, 685, 501, 457, 331, 303, 275, 266, 230, 206, 193, 158, 136, 114, 103]}, "positions_Å": "N61 7.56 1.49 10.05; W73 4.59 1.46 12.07; W74 7.48 4.59 12.08; N85 6.06 -0.06 12.15; N86 9.20 3.04 12.32; W90 7.61 1.69 12.18; W91 4.45 4.32 12.14; Mo97 6.20 3.06 14.02; O98 7.45 1.67 14.12; O99 7.38 4.49 14.04; Cl100 4.47 1.31 14.52; Cl101 4.35 4.68 14.56"}, "notes_on_the_binding": ["In optB88-vdW the atoms' moments differ much from r²SCAN+rVV10's in the surface alone and the bound molecule.", "In rev-vdW-DF2 the atoms' moments differ much from r²SCAN+rVV10's in the surface alone and the bound molecule.", "In RPBE the atoms' moments differ much from r²SCAN+rVV10's in the surface alone and the bound molecule."], "reactions": [{"sort": "scission of its Mo–Cl bond", "equation": "MoO₂Cl₂ → MoO₂Cl* + Cl*", "reacting_bonds": {"where_the_path's_search_began": "with the molecule's Mo brought to a W atom bonded to three N, and its Cl to a W atom bonded to two N", "bonds_to_break": ["Mo97–Cl101"], "pairs_that_the_search_drew_together": ["Mo97–W90", "Cl101–W74"]}, "outcome": "One saddle was found on the path.", "doubts": ["Some of these results are doubtful; see the notes after them."], "values": [{"quantity": "barrier, from the bound molecule to the highest saddle", "eV": {"r²SCAN+rVV10": 0.45, "optB88-vdW": 0.44, "rev-vdW-DF2": 0.46, "RPBE": 0.45}, "agreement": "The slab's 3 methods with dispersion span 0.02 eV, or 4% of r²SCAN+rVV10's value."}, {"quantity": "energy of the highest saddle, from the reactants apart", "eV": {"r²SCAN+rVV10": -6.5, "optB88-vdW": -5.59, "rev-vdW-DF2": -5.58, "RPBE": -3.75}, "agreement": "The slab's 3 methods with dispersion agree on the sign, and span 0.92 eV, or 14% of r²SCAN+rVV10's value. RPBE, without dispersion, has the same sign as r²SCAN+rVV10."}, {"quantity": "reaction energy with all the products on the surface, from the reactants apart", "eV": {"r²SCAN+rVV10": -6.52, "optB88-vdW": -5.62, "rev-vdW-DF2": -5.62, "RPBE": -3.79}, "agreement": "The slab's 3 methods with dispersion agree on the sign, and span 0.90 eV, or 14% of r²SCAN+rVV10's value. RPBE, without dispersion, has the same sign as r²SCAN+rVV10."}], "notes": ["In the potential, 6 of the 32 paths that were found reached the product with no saddle.", "In optB88-vdW the atoms' moments differ much from r²SCAN+rVV10's in the surface before the step, the path's start, the saddle and the path's end.", "In rev-vdW-DF2 the atoms' moments differ much from r²SCAN+rVV10's in the surface before the step, the path's start, the saddle and the path's end.", "In RPBE the atoms' moments differ much from r²SCAN+rVV10's in the surface before the step, the path's start, the saddle and the path's end."], "states": [{"state": "the path's start", "is": "a minimum", "energy_eV": -6.95, "lengths_Å": {"Mo97–Cl101": 2.52, "Mo97–W90": 2.69, "Cl101–W74": 2.46}, "bonded_neighbours_Å": {"W74": "N86 2.11, N87 2.30, Cl101 2.46, W66 2.76, W71 2.78", "W90": "O98 1.94, N85 2.08, N61 2.14, N86 2.35", "Mo97": "O99 1.85, O98 1.87, Cl100 2.51, Cl101 2.52", "Cl101": "W74 2.46, Mo97 2.52"}, "bader_charges_e": {"W74": 0.9, "W90": 1.36, "Mo97": 1.47, "Cl101": -0.62, "sum over the atoms from the gas": -1.81}, "moments_muB": {"cell": 0.18, "W74": 0.0, "W90": 0.0, "Mo97": 0.01, "Cl101": 0.0}, "work_function_eV": 4.19, "dipole_e_Å": 0.19, "other_bonds_since_the_reactants": "W73–O99, W90–O98 and W91–Cl100 formed"}, {"state": "the saddle", "is": "a saddle", "energy_eV": -6.5, "lengths_Å": {"Mo97–Cl101": 3.32, "Mo97–W90": 2.69, "Cl101–W74": 2.47}, "imaginary_wavenumber_per_cm": 94, "bonded_neighbours_Å": {"W74": "N86 2.11, N87 2.32, Cl101 2.47, W71 2.74, W66 2.77, Mo97 3.05", "W90": "O98 1.97, N85 2.09, N61 2.12, N86 2.31", "Mo97": "O99 1.82, O98 1.86, Cl100 2.45, W74 3.05", "Cl101": "W74 2.47, W95 2.85"}, "bader_charges_e": {"W74": 0.87, "W90": 1.35, "Mo97": 1.4, "Cl101": -0.65, "sum over the atoms from the gas": -1.9}, "moments_muB": {"cell": 0.14, "W74": 0.0, "W90": -0.01, "Mo97": 0.0, "Cl101": 0.0}, "work_function_eV": 4.13, "dipole_e_Å": 0.24, "other_bonds_since_the_reactants": "W73–O99, W90–O98, W91–Cl100 and W95–Cl101 formed"}, {"state": "the path's end", "is": "a minimum", "energy_eV": -6.52, "lengths_Å": {"Mo97–Cl101": 3.69, "Mo97–W90": 2.7, "Cl101–W74": 2.55}, "bonded_neighbours_Å": {"W74": "N86 2.11, N87 2.32, Cl101 2.55, W71 2.74, W66 2.78, Mo97 3.09", "W90": "O98 1.97, N85 2.09, N61 2.12, N86 2.30", "Mo97": "O99 1.82, O98 1.85, Cl100 2.44, W74 3.09", "Cl101": "W74 2.55, W95 2.57"}, "bader_charges_e": {"W74": 0.84, "W90": 1.34, "Mo97": 1.38, "Cl101": -0.64, "sum over the atoms from the gas": -1.92}, "moments_muB": {"cell": 0.11, "W74": 0.0, "W90": -0.01, "Mo97": 0.0, "Cl101": 0.0}, "work_function_eV": 4.09, "dipole_e_Å": 0.27, "other_bonds_since_the_reactants": "W73–O99, W74–Mo97, W90–O98, W91–Cl100 and W95–Cl101 formed"}], "vibrations_at_its_top": {"method": "r²SCAN+rVV10, harmonic, with imaginary wavenumbers written as negative", "moving_atoms": "Cl2MoO2", "zero_point_energy_less_the_reactants_eV": 0.02, "wavenumbers_per_cm": [716, 699, 492, 455, 328, 305, 254, 250, 219, 204, 130, 122, 113, 96, -86]}, "positions_Å": {"the saddle": "N61 7.59 1.52 10.06; W66 6.03 3.00 10.31; W71 9.11 6.10 10.33; W73 4.49 1.61 12.08; W74 7.65 4.48 12.00; N85 6.04 -0.12 12.35; N86 9.13 2.98 12.02; N87 6.15 6.22 12.33; W90 7.40 1.46 12.17; W91 4.81 4.66 12.15; W95 10.64 4.66 12.11; Mo97 6.04 2.86 14.02; O98 7.49 1.70 14.12; O99 4.63 1.71 14.06; Cl100 4.69 4.81 14.63; Cl101 8.72 4.82 14.21", "the path's end": "N61 7.58 1.52 10.06; W66 6.03 3.01 10.31; W71 9.11 6.09 10.33; W73 4.48 1.60 12.07; W74 7.66 4.49 12.02; N85 6.04 -0.12 12.35; N86 9.12 2.97 12.02; N87 6.15 6.21 12.34; W90 7.39 1.46 12.17; W91 4.81 4.66 12.16; W95 10.64 4.68 12.12; Mo97 5.99 2.83 14.03; O98 7.47 1.72 14.13; O99 4.59 1.67 14.05; Cl100 4.69 4.80 14.64; Cl101 9.05 4.90 14.12"}, "notes_on_the_results": {"doubts": ["Its product is only a shoulder just past the saddle, and no settled form of it was found.", "Another proposed path, which might be lower, came to nothing in DFT. The path has a hump, at which no saddle was found."]}}], "other_sorts_that_were_searched": [{"sort": "scission of its Mo–O bond", "equation": "MoO₂Cl₂ → MoOCl₂* + O*", "outcome": "The potential ranked it behind those above, so DFT didn't follow it."}], "rates": {"about": "Rates are by transition-state theory, from each named method's energies on r²SCAN+rVV10's structures, with a value for each temperature. The spread is the range of the methods' logarithms. rev-vdW-DF2 and optB88-vdW are close kin, so their agreement shows little. Gases are ideal, with their translation, rigid rotation, symmetry number and spin. Calculated vibrations are r²SCAN+rVV10's harmonic ones, of the whole molecule and of the surface's light atoms that it engages. A small imaginary one counts as real, and any under 50 cm⁻¹ is raised to that. Every site is taken to cover 0.2 nm², to match the calculated one, to ignore its neighbours and to trap each molecule that strikes it while it's empty. Desorption follows from that by detailed balance. “At once” marks a constant over kT/h, about 10¹³ s⁻¹, where this theory fails and no spread is given. A reaction's rate is how fast an unreacted site is converted for good, if that were its only reaction. A product can fall back until its by-product leaves, or until a further step uses it up, which is assumed to take a second. Only the time that a site spends unreacted is counted, so a rate can exceed that step's. The rate includes the wait for a molecule, so it can't exceed the collisions, and methods that all reach that limit may still differ on the barrier. Tunnelling, other conformers and a weakly bound molecule's free gliding are left out, so the spread isn't the whole error. These are single steps on an ideal face, and not rates of growth.", "celsius": [150, 250, 350, 450], "gas_pressure_Pa": 10, "log10_collisions_with_a_site_per_second": [4.3, 4.2, 4.2, 4.1], "the_whole_molecule": {"vibrations": "calculated", "entropy_of_adsorption_J_per_mol_K_at_250_C_and_1_bar": -220, "desorption": {"log10_prefactor_per_second_at_250_C": 19.5, "arrhenius_activation_energy_eV_at_250_C": {"r²SCAN+rVV10": 6.85, "rev-vdW-DF2": 5.95, "optB88-vdW": 5.94}, "log10_rate_constant_per_second": {"r²SCAN+rVV10": [-62.2, -46.5, -36.0, -28.3], "rev-vdW-DF2": [-51.4, -37.8, -28.6, -22.0], "optB88-vdW": [-51.3, -37.7, -28.5, -21.9], "spread": [10.9, 8.8, 7.5, 6.4]}}, "log10_share_of_sites_taken_if_it_did_not_react": {"r²SCAN+rVV10": [0.0, 0.0, 0.0, 0.0], "rev-vdW-DF2": [0.0, 0.0, 0.0, 0.0], "optB88-vdW": [0.0, 0.0, 0.0, 0.0], "spread": [0.0, 0.0, 0.0, 0.0]}}, "reactions": [{"equation": "MoO₂Cl₂ → MoO₂Cl* + Cl*", "note": "By r²SCAN+rVV10 at 150 °C its product mostly falls back, so its rate rests on the assumed further step, and would be higher if that is quicker, as when its parts move apart on the metal or one of them desorbs.", "vibrations": "calculated", "over_its_transition_state_from_the_bound_molecule": {"log10_prefactor_per_second_at_250_C": 13.0, "arrhenius_activation_energy_eV_at_250_C": {"r²SCAN+rVV10": 0.45, "rev-vdW-DF2": 0.46, "optB88-vdW": 0.44}, "log10_rate_constant_per_second": {"r²SCAN+rVV10": [7.6, 8.6, 9.3, 9.8], "rev-vdW-DF2": [7.5, 8.6, 9.3, 9.8], "optB88-vdW": [7.7, 8.7, 9.4, 9.9], "spread": [0.2, 0.1, 0.1, 0.1]}}, "log10_reverse_rate_constant_per_second": {"r²SCAN+rVV10": [12.1, 12.2, 12.2, 12.2], "rev-vdW-DF2": [12.0, 12.1, 12.1, 12.2], "optB88-vdW": [12.0, 12.1, 12.2, 12.2], "spread": [0.1, 0.1, 0.1, 0.0]}, "log10_rate_of_first_reaching_its_product_per_site_per_second": {"r²SCAN+rVV10": [4.3, 4.2, 4.2, 4.1], "rev-vdW-DF2": [4.3, 4.2, 4.2, 4.1], "optB88-vdW": [4.3, 4.2, 4.2, 4.1], "spread": [0.0, 0.0, 0.0, 0.0]}, "log10_rate_per_site_per_second": {"r²SCAN+rVV10": [-4.5, -3.5, -2.9, -2.4], "rev-vdW-DF2": [-4.5, -3.5, -2.8, -2.4], "optB88-vdW": [-4.3, -3.4, -2.7, -2.3], "spread": [0.2, 0.1, 0.2, 0.1]}}]}, "run_times": ["placing of the adsorbate's starts, by geometry alone: 3 s on 4 vCPUs (AMD EPYC).", "relaxations with a learned potential, and not DFT, 2 runs (101 atoms): 1 to 55 s each on one shared H100.", "anneals by molecular dynamics, and relaxations with a learned potential, and not DFT, 2 runs (101 atoms): 19 to 35 s each on one shared H100.", "search for poses with the learned potential PET-MAD-S 1.6.0 and D3 (101 atoms): 893 s on 16 vCPUs (Intel Xeon).", "r²SCAN+rVV10 relaxation, with the learned potential PET-MAD choosing the steps, 7 runs (96 to 101 atoms): 269 to 1,037 s each on 16 vCPUs (AMD EPYC, Intel Xeon).", "r²SCAN+rVV10 single point, with a search for lower electronic states, 5 runs (96 to 101 atoms): 3,176 to 10,228 s each on 16 vCPUs (AMD EPYC, Intel Xeon).", "r²SCAN+rVV10 relaxation of a molecule in the DFT code, with the learned potential PET-MAD choosing the steps (5 atoms): 22 s on 8 vCPUs (AMD EPYC).", "r²SCAN+rVV10 single point of a molecule in the DFT code, with a search for lower electronic states (5 atoms): 33 s on 8 vCPUs (AMD EPYC).", "search for the step's paths with the learned potential PET-MAD and D3(BJ), 2 runs (101 atoms): 1,912 to 2,802 s each on 16 vCPUs (AMD EPYC, Intel Xeon).", "r²SCAN+rVV10 search for saddles and their ends in the DFT code, with the learned potential PET-MAD choosing the steps (101 atoms): 17,371 s on 32 vCPUs (Intel Xeon).", "r²SCAN+rVV10 relaxation, with the learned potential PET-MAD choosing the steps (101 atoms): 1,593 s on 32 vCPUs (AMD EPYC).", "r²SCAN+rVV10 single point, with a search for lower electronic states (101 atoms): 1,737 s on 32 vCPUs (Intel Xeon).", "rev-vdW-DF2 single point of a molecule in the DFT code, with a search for lower electronic states (5 atoms): 16 s on 8 vCPUs (AMD EPYC).", "optB88-vdW single point of a molecule in the DFT code, with a search for lower electronic states (5 atoms): 15 s on 8 vCPUs (AMD EPYC).", "RPBE single point of a molecule in the DFT code, with a search for lower electronic states (5 atoms): 9 s on 8 vCPUs (AMD EPYC).", "rev-vdW-DF2 single point, with a search for lower electronic states, 2 runs (96 to 101 atoms): 561 to 736 s each on 32 vCPUs (Intel Xeon).", "optB88-vdW single point, with a search for lower electronic states, 2 runs (96 to 101 atoms): 495 to 895 s each on 32 vCPUs (Intel Xeon).", "RPBE single point, with a search for lower electronic states, 2 runs (96 to 101 atoms): 597 to 866 s each on 32 vCPUs (AMD EPYC, Intel Xeon).", "rev-vdW-DF2 single points on 3 structures in the DFT code, with a search for lower electronic states (101 atoms): 1,232 s on 32 vCPUs (Intel Xeon).", "optB88-vdW single points on 3 structures in the DFT code, with a search for lower electronic states (101 atoms): 1,084 s on 32 vCPUs (AMD EPYC).", "RPBE single points on 3 structures in the DFT code, with a search for lower electronic states (101 atoms): 4,572 s on 32 vCPUs (Intel Xeon).", "r²SCAN+rVV10 force constants by finite differences in the DFT code, 3 runs (101 atoms): 4,407 to 5,322 s each on 16 vCPUs (AMD EPYC).", "r²SCAN+rVV10 force constants by finite differences in the DFT code (5 atoms): 143 s on 8 vCPUs (AMD EPYC)."]}